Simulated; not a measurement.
{"formula": "K2N2Se", "space_group": "C2/c", "property": "Bader charges", "method": {"name": "r²SCAN+rVV10, with Bader's analysis of the density", "program": "our DFT code", "known_error": "In our tests on over 100 crystals, our DFT code's and VASP's mean charges of an element differed by 0.01 e in the median, and by about 0.3 e at most, in perchlorates, where our DFT code's match a calculation with all the electrons."}, "notes": ["A Bader charge is not an oxidation state: in a salt it's usually smaller, and in an alloy it also counts how the atoms share the space.", "Our own script averages the atoms' charges, and gives any maximum of the density on a bond between two like atoms of a non-metal or metalloid to those atoms.", "The remaining notes are on the crystal's structure and ground state.", "The gap in r²SCAN+rVV10 is typically 20 to 30% too narrow, by our tests."], "values": {"mean_charges_e": {"K": 0.81, "N": -0.11, "Se": -1.39}, "mean_basin_volumes_Å3": {"K": 21.1, "N": 15.4, "Se": 44.6}}, "structure": {"cell": {"a": 9.508, "b": 5.525, "c": 9.506, "beta": 109.75}, "sites": [["K", "8f", 0.1244, 0.2456, 0.1256], ["N", "8f", 0.2297, 0.3317, 0.5207], ["Se", "4e", 0, 0.748, 0.25]], "relaxed_in": "r²SCAN+rVV10", "starting_structure": "a calculated one from the Alexandria database"}, "ground_state": {"method": "r²SCAN+rVV10", "program": "our DFT code", "energy_above_hull_meV_per_atom": 0, "magnetic_order": "none"}, "run_times": {"this_property": ["Our DFT code, r²SCAN+rVV10 single point with Bader charges (10 atoms, 192 k-points): 12 s on 16 vCPUs (Intel Xeon)."]}}